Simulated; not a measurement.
{"material": "amorphous MgSiO₃ on GaN", "family": "amorphous insulators on GaN and silicon carbide", "design": {"channel": "GaN", "host": "Si", "guest": "Mg", "share": 0.5, "nitrogen": 0}, "what": "one periodic stack of amorphous MgSiO₃ and GaN(0001), with two interfaces", "formula": "Ga120Mg26H18N120O87Si26", "method": "Quenched from the melt with the learned potential PET-MAD, and partly relaxed in r²SCAN with the channel's inner planes held. The barriers use this stack's line-up, HSE06 edges for the channel, and dielectric-dependent PBE0 edges for the vibrating glass. The channel is two mirrored halves, whose backs are capped with hydrogen and face each other across a gap.", "check_against_measurements": {"summary": "Barriers for holes were compared with 18 photoemission values from three groups, mostly of simple oxides on GaN. A change of insulator within one group's values was 0.63 eV off, against 1.03 eV for predicting no change, but among the metal oxides alone it was hardly better than predicting no change. Barriers for electrons failed the same check (1.6 eV off, no better than no change), and oxynitrides, the interface's own dipole and the other properties are unchecked.", "properties": {"barrier for holes": {"bar": "missed, with an error in a change of 0.63 eV, where 0.5 was allowed and predicting no change gives 1.03", "least_change_taken_as_resolved": "0.65 eV"}}, "failed": {"barrier for electrons": "an error in a change of 1.63 eV, against a bar of 0.50 and 1.60 for predicting no change"}}, "known_limit": "Against 12 measured cases on GaN and SiC, ten of this method's conduction edges were within about 0.8 eV, as often high as low. MgO's was about 3 eV too low, and that of an oxide of Al and Ti 1.5 eV too high. So a change in the barrier for electrons between insulators was no better than predicting none.", "caveats": ["By our own rule, a cell is partly crystallised if its cations' strongest Bragg peak is over half a perfect crystal's. Glassy ones have 0.15 to 0.4 of it, and some lie between.", "The hybrid's gaps of these glasses can miss those of real films by about 2 eV either way. Silica's is 9.9 eV against a measured 8.9 (Afanas'ev and Stesmans, 2000), and MgO's barriers on GaN are 2.3 eV for holes and 0.1 for electrons, against a measured 1.2 and 2.8 (Supardan and colleagues, 2019)."], "against_photoemission": "This very pair wasn't compared. In the check's MgO on GaN, the insulator's conduction edge over the channel's valence edge is 2.91 eV below one group's measured value, and the barrier for holes is 1.12 eV above one group's measured value. In the check's SiO₂ on GaN, the barrier for holes is within 0.1 eV of the median of 2 series of measurements (whose values span 1.2 eV). This design may miss by another amount.", "quench_ps": 13.8, "partly_crystallised": false, "strongest_bragg_peak_of_the_cations": 0.23, "barriers_ev": {"electrons": 2.982, "holes": 1.724}, "r2scan_gap_at_one_k_point_ev": 1.686, "largest_force_left_ev_angstrom": 0.083, "structure_from_learned_potential": {"lattice_angstrom": [[9.567, 5.524, 0.0], [-9.567, 5.524, 0.0], [0.0, 0.0, 47.868]], "sites_fractional": [["Ga", 0.0055, 0.5022, 0.585], ["Ga", 0.1616, 0.8324, 0.5882], ["Ga", 0.9962, 0.9896, 0.5874], ["Ga", 0.1655, 0.3289, 0.5855], ["Ga", 0.3382, 0.671, 0.5871], ["Ga", 0.3325, 0.171, 0.5878], ["Ga", 0.5053, 0.4999, 0.5866], ["Ga", 0.6679, 0.8358, 0.5839], ["Ga", 0.4984, 0.0001, 0.5869], ["Ga", 0.6676, 0.3293, 0.5842], ["Ga", 0.8343, 0.662, 0.5854], ["Ga", 0.8365, 0.1687, 0.5846], ["N", 0.1722, 0.6695, 0.5732], ["N", 0.3311, 0.0023, 0.5748], ["N", 0.162, 0.1616, 0.5734], ["N", 0.3348, 0.4993, 0.5752], ["N", 0.499, 0.8337, 0.5717], ["N", 0.4996, 0.3321, 0.5722], ["N", 0.6686, 0.6679, 0.5726], ["N", 0.8359, 0.002, 0.5723], ["N", 0.6668, 0.1626, 0.5726], ["N", 0.8373, 0.4968, 0.5718], ["N", 0.9974, 0.8281, 0.5717], ["N", 0.0038, 0.3343, 0.5718], ["Ga", 0.1679, 0.668, 0.5323], ["Ga", 0.3326, 0.0002, 0.5331], ["Ga", 0.1657, 0.1651, 0.5323], ["Ga", 0.3339, 0.5005, 0.5326], ["Ga", 0.4995, 0.8335, 0.5316], ["Ga", 0.4993, 0.3327, 0.5319], ["Ga", 0.6673, 0.6668, 0.5318], ["Ga", 0.8345, 0.0003, 0.5318], ["Ga", 0.6663, 0.1655, 0.5317], ["Ga", 0.8342, 0.5, 0.5314], ["Ga", 1.0, 0.8328, 0.5318], ["Ga", 0.0005, 0.3336, 0.5313], ["N", 0.0, 0.5, 0.5185], ["N", 0.1667, 0.8333, 0.5185], ["N", 0.0, 0.0, 0.5185], ["N", 0.1667, 0.3333, 0.5185], ["N", 0.3333, 0.6667, 0.5185], ["N", 0.3333, 0.1667, 0.5185], ["N", 0.5, 0.5, 0.5185], ["N", 0.6667, 0.8333, 0.5185], ["N", 0.5, 0.0, 0.5185], ["N", 0.6667, 0.3333, 0.5185], ["N", 0.8333, 0.6667, 0.5185], ["N", 0.8333, 0.1667, 0.5185], ["Ga", 0.0, 0.5, 0.4776], ["Ga", 0.1667, 0.8333, 0.4776], ["Ga", 0.0, 0.0, 0.4776], ["Ga", 0.1667, 0.3333, 0.4776], ["Ga", 0.3333, 0.6667, 0.4776], ["Ga", 0.3333, 0.1667, 0.4776], ["Ga", 0.5, 0.5, 0.4776], ["Ga", 0.6667, 0.8333, 0.4776], ["Ga", 0.5, 0.0, 0.4776], ["Ga", 0.6667, 0.3333, 0.4776], ["Ga", 0.8333, 0.6667, 0.4776], ["Ga", 0.8333, 0.1667, 0.4776], ["N", 0.1667, 0.6667, 0.4643], ["N", 0.3333, 1.0, 0.4643], ["N", 0.1667, 0.1667, 0.4643], ["N", 0.3333, 0.5, 0.4643], ["N", 0.5, 0.8333, 0.4643], ["N", 0.5, 0.3333, 0.4643], ["N", 0.6667, 0.6667, 0.4643], ["N", 0.8333, 1.0, 0.4643], ["N", 0.6667, 0.1667, 0.4643], ["N", 0.8333, 0.5, 0.4643], ["N", 0.0, 0.8333, 0.4643], ["N", 1.0, 0.3333, 0.4643], ["Ga", 0.1667, 0.6667, 0.4234], ["Ga", 0.3333, 1.0, 0.4234], ["Ga", 0.1667, 0.1667, 0.4234], ["Ga", 0.3333, 0.5, 0.4234], ["Ga", 0.5, 0.8333, 0.4234], ["Ga", 0.5, 0.3333, 0.4234], ["Ga", 0.6667, 0.6667, 0.4234], ["Ga", 0.8333, 1.0, 0.4234], ["Ga", 0.6667, 0.1667, 0.4234], ["Ga", 0.8333, 0.5, 0.4234], ["Ga", 0.0, 0.8333, 0.4234], ["Ga", 1.0, 0.3333, 0.4234], ["N", 0.0, 0.5, 0.41], ["N", 0.1667, 0.8333, 0.41], ["N", 0.0, 0.0, 0.41], ["N", 0.1667, 0.3333, 0.41], ["N", 0.3333, 0.6667, 0.41], ["N", 0.3333, 0.1667, 0.41], ["N", 0.5, 0.5, 0.41], ["N", 0.6667, 0.8333, 0.41], ["N", 0.5, 0.0, 0.41], ["N", 0.6667, 0.3333, 0.41], ["N", 0.8333, 0.6667, 0.41], ["N", 0.8333, 0.1667, 0.41], ["Ga", 0.0, 0.5, 0.3691], ["Ga", 0.1667, 0.8333, 0.3691], ["Ga", 0.0, 0.0, 0.3691], ["Ga", 0.1667, 0.3333, 0.3691], ["Ga", 0.3333, 0.6667, 0.3691], ["Ga", 0.3333, 0.1667, 0.3691], ["Ga", 0.5, 0.5, 0.3691], ["Ga", 0.6667, 0.8333, 0.3691], ["Ga", 0.5, 0.0, 0.3691], ["Ga", 0.6667, 0.3333, 0.3691], ["Ga", 0.8333, 0.6667, 0.3691], ["Ga", 0.8333, 0.1667, 0.3691], ["N", 0.1667, 0.6667, 0.3557], ["N", 0.3333, 1.0, 0.3557], ["N", 0.1667, 0.1667, 0.3557], ["N", 0.3333, 0.5, 0.3557], ["N", 0.5, 0.8333, 0.3557], ["N", 0.5, 0.3333, 0.3557], ["N", 0.6667, 0.6667, 0.3557], ["N", 0.8333, 1.0, 0.3557], ["N", 0.6667, 0.1667, 0.3557], ["N", 0.8333, 0.5, 0.3557], ["N", 0.0, 0.8333, 0.3557], ["N", 1.0, 0.3333, 0.3557], ["H", 0.3333, 1.0, 0.3344], ["H", 0.1667, 0.1667, 0.3344], ["H", 0.3333, 0.5, 0.3344], ["H", 0.5, 0.8333, 0.3344], ["H", 0.6667, 0.6667, 0.3344], ["H", 0.6667, 0.1667, 0.3344], ["H", 0.8333, 0.5, 0.3344], ["H", 0.0, 0.8333, 0.3344], ["H", 1.0, 0.3333, 0.3344], ["Ga", 0.0047, 0.5021, 0.0047], ["Ga", 0.1684, 0.8359, 0.0012], ["Ga", 0.0015, 0.9989, 0.0017], ["Ga", 0.1706, 0.3313, 0.0002], ["Ga", 0.3249, 0.6591, 0.0043], ["Ga", 0.3387, 0.163, 0.9982], ["Ga", 0.4945, 0.5019, 0.9989], ["Ga", 0.6671, 0.8293, 0.0037], ["Ga", 0.5041, 0.9964, 0.0001], ["Ga", 0.6779, 0.3366, 0.9963], ["Ga", 0.8376, 0.6732, 0.9988], ["Ga", 0.8336, 0.1651, 0.9989], ["N", 0.1636, 0.6701, 0.0157], ["N", 0.3387, 0.9981, 0.0133], ["N", 0.1719, 0.1649, 0.0138], ["N", 0.3317, 0.4939, 0.0156], ["N", 0.4961, 0.8266, 0.0146], ["N", 0.5083, 0.3377, 0.0101], ["N", 0.6669, 0.6599, 0.0133], ["N", 0.8333, 0.0005, 0.0143], ["N", 0.6699, 0.1686, 0.0123], ["N", 0.8375, 0.5056, 0.0123], ["N", 0.001, 0.834, 0.0142], ["N", 0.0021, 0.3331, 0.0127], ["Ga", 0.1665, 0.668, 0.0559], ["Ga", 0.3343, 0.0004, 0.0541], ["Ga", 0.1681, 0.1665, 0.0542], ["Ga", 0.3335, 0.4982, 0.0554], ["Ga", 0.4996, 0.8332, 0.055], ["Ga", 0.5014, 0.3341, 0.0526], ["Ga", 0.6665, 0.6645, 0.0543], ["Ga", 0.8339, 0.0008, 0.0547], ["Ga", 0.6674, 0.1676, 0.0535], ["Ga", 0.8323, 0.5007, 0.054], ["Ga", 0.9998, 0.8332, 0.0546], ["Ga", 0.0005, 0.3321, 0.0544], ["N", 0.0, 0.5, 0.0676], ["N", 0.1667, 0.8333, 0.0676], ["N", 0.0, 0.0, 0.0676], ["N", 0.1667, 0.3333, 0.0676], ["N", 0.3333, 0.6667, 0.0676], ["N", 0.3333, 0.1667, 0.0676], ["N", 0.5, 0.5, 0.0676], ["N", 0.6667, 0.8333, 0.0676], ["N", 0.5, 0.0, 0.0676], ["N", 0.6667, 0.3333, 0.0676], ["N", 0.8333, 0.6667, 0.0676], ["N", 0.8333, 0.1667, 0.0676], ["Ga", 0.0, 0.5, 0.1085], ["Ga", 0.1667, 0.8333, 0.1085], ["Ga", 0.0, 0.0, 0.1085], ["Ga", 0.1667, 0.3333, 0.1085], ["Ga", 0.3333, 0.6667, 0.1085], ["Ga", 0.3333, 0.1667, 0.1085], ["Ga", 0.5, 0.5, 0.1085], ["Ga", 0.6667, 0.8333, 0.1085], ["Ga", 0.5, 0.0, 0.1085], ["Ga", 0.6667, 0.3333, 0.1085], ["Ga", 0.8333, 0.6667, 0.1085], ["Ga", 0.8333, 0.1667, 0.1085], ["N", 0.1667, 0.6667, 0.1219], ["N", 0.3333, 1.0, 0.1219], ["N", 0.1667, 0.1667, 0.1219], ["N", 0.3333, 0.5, 0.1219], ["N", 0.5, 0.8333, 0.1219], ["N", 0.5, 0.3333, 0.1219], ["N", 0.6667, 0.6667, 0.1219], ["N", 0.8333, 1.0, 0.1219], ["N", 0.6667, 0.1667, 0.1219], ["N", 0.8333, 0.5, 0.1219], ["N", 0.0, 0.8333, 0.1219], ["N", 1.0, 0.3333, 0.1219], ["Ga", 0.1667, 0.6667, 0.1628], ["Ga", 0.3333, 1.0, 0.1628], ["Ga", 0.1667, 0.1667, 0.1628], ["Ga", 0.3333, 0.5, 0.1628], ["Ga", 0.5, 0.8333, 0.1628], ["Ga", 0.5, 0.3333, 0.1628], ["Ga", 0.6667, 0.6667, 0.1628], ["Ga", 0.8333, 1.0, 0.1628], ["Ga", 0.6667, 0.1667, 0.1628], ["Ga", 0.8333, 0.5, 0.1628], ["Ga", 0.0, 0.8333, 0.1628], ["Ga", 1.0, 0.3333, 0.1628], ["N", 0.0, 0.5, 0.1761], ["N", 0.1667, 0.8333, 0.1761], ["N", 0.0, 0.0, 0.1761], ["N", 0.1667, 0.3333, 0.1761], ["N", 0.3333, 0.6667, 0.1761], ["N", 0.3333, 0.1667, 0.1761], ["N", 0.5, 0.5, 0.1761], ["N", 0.6667, 0.8333, 0.1761], ["N", 0.5, 0.0, 0.1761], ["N", 0.6667, 0.3333, 0.1761], ["N", 0.8333, 0.6667, 0.1761], ["N", 0.8333, 0.1667, 0.1761], ["Ga", 0.0, 0.5, 0.217], ["Ga", 0.1667, 0.8333, 0.217], ["Ga", 0.0, 0.0, 0.217], ["Ga", 0.1667, 0.3333, 0.217], ["Ga", 0.3333, 0.6667, 0.217], ["Ga", 0.3333, 0.1667, 0.217], ["Ga", 0.5, 0.5, 0.217], ["Ga", 0.6667, 0.8333, 0.217], ["Ga", 0.5, 0.0, 0.217], ["Ga", 0.6667, 0.3333, 0.217], ["Ga", 0.8333, 0.6667, 0.217], ["Ga", 0.8333, 0.1667, 0.217], ["N", 0.1667, 0.6667, 0.2304], ["N", 0.3333, 1.0, 0.2304], ["N", 0.1667, 0.1667, 0.2304], ["N", 0.3333, 0.5, 0.2304], ["N", 0.5, 0.8333, 0.2304], ["N", 0.5, 0.3333, 0.2304], ["N", 0.6667, 0.6667, 0.2304], ["N", 0.8333, 1.0, 0.2304], ["N", 0.6667, 0.1667, 0.2304], ["N", 0.8333, 0.5, 0.2304], ["N", 0.0, 0.8333, 0.2304], ["N", 1.0, 0.3333, 0.2304], ["H", 0.3333, 1.0, 0.2517], ["H", 0.1667, 0.1667, 0.2517], ["H", 0.3333, 0.5, 0.2517], ["H", 0.5, 0.8333, 0.2517], ["H", 0.6667, 0.6667, 0.2517], ["H", 0.6667, 0.1667, 0.2517], ["H", 0.8333, 0.5, 0.2517], ["H", 0.0, 0.8333, 0.2517], ["H", 1.0, 0.3333, 0.2517], ["O", 0.8207, 0.0165, 0.6789], ["Si", 0.0115, 0.7398, 0.944], ["O", 0.4831, 0.973, 0.7182], ["O", 0.1596, 0.3139, 0.8815], ["O", 0.6005, 0.4192, 0.8636], ["Si", 0.008, 0.1477, 0.9516], ["Si", 0.1147, 0.5772, 0.7312], ["O", 0.8776, 0.1938, 0.6233], ["Si", 0.7, 0.853, 0.6844], ["O", 0.4824, 0.6341, 0.6971], ["O", 0.986, 0.1349, 0.9173], ["Si", 0.4725, 0.7067, 0.8446], ["Si", 0.2813, 0.5026, 0.7624], ["Mg", 0.8591, 0.4014, 0.6905], ["O", 0.3461, 0.3896, 0.6679], ["O", 0.05, 0.0415, 0.8713], ["O", 0.1143, 0.7157, 0.8292], ["Mg", 0.2308, 0.2112, 0.7467], ["Mg", 0.1085, 0.3658, 0.8137], ["Mg", 0.3378, 0.0179, 0.732], ["O", 0.2583, 0.5024, 0.919], ["Si", 0.67, 0.4721, 0.6345], ["Si", 0.0038, 0.3363, 0.638], ["O", 0.712, 0.8507, 0.7187], ["O", 0.556, 0.6381, 0.8297], ["O", 0.1619, 0.5511, 0.7624], ["O", 0.8763, 0.1659, 0.9612], ["O", 0.3955, 0.9449, 0.9049], ["O", 0.0455, 0.4863, 0.6229], ["O", 0.7688, 0.4347, 0.7659], ["O", 0.6807, 0.6316, 0.7694], ["Si", 0.1632, 0.0851, 0.6975], ["O", 0.6559, 0.867, 0.6216], ["O", 0.5069, 0.3743, 0.7749], ["Si", 0.1683, 0.6256, 0.8456], ["O", 0.5416, 0.1727, 0.7495], ["O", 0.5334, 0.2171, 0.9014], ["Si", 0.5901, 0.386, 0.8968], ["O", 0.1544, 0.8305, 0.9628], ["Si", 0.6192, 0.1273, 0.7245], ["Mg", 0.3564, 0.4613, 0.8881], ["Si", 0.5147, 0.855, 0.636], ["Si", 0.018, 0.7849, 0.8218], ["O", 0.6482, 0.4594, 0.6677], ["O", 0.8667, 0.715, 0.9599], ["O", 0.1454, 0.3153, 0.6286], ["O", 0.3252, 0.1751, 0.7099], ["Mg", 0.8655, 0.058, 0.7188], ["O", 0.3046, 0.1093, 0.7663], ["O", 0.4452, 0.6564, 0.8768], ["Mg", 0.832, 0.8095, 0.7801], ["Si", 0.6373, 0.0405, 0.8492], ["O", 0.441, 0.6277, 0.7604], ["O", 0.3533, 0.154, 0.961], ["Si", 0.5827, 0.8764, 0.9476], ["O", 0.1145, 0.7941, 0.6242], ["O", 0.6089, 0.4805, 0.726], ["O", 0.2269, 0.151, 0.9138], ["O", 0.8982, 0.3463, 0.9139], ["Si", 0.1306, 0.096, 0.8393], ["O", 0.1371, 0.9268, 0.6977], ["O", 0.3682, 0.7071, 0.627], ["O", 0.3208, 0.2157, 0.6245], ["Mg", 0.4053, 0.7753, 0.699], ["O", 0.8965, 0.7325, 0.8458], ["O", 0.9388, 0.2587, 0.7892], ["Mg", 0.3521, 0.7415, 0.8995], ["Mg", 0.5455, 0.5732, 0.6647], ["O", 0.5058, 0.0774, 0.8537], ["O", 0.9602, 0.4491, 0.7261], ["O", 0.24, 0.582, 0.9707], ["O", 0.4737, 0.4142, 0.9104], ["Mg", 0.6999, 0.6351, 0.8586], ["O", 0.4382, 0.7375, 0.9364], ["O", 0.9895, 0.6652, 0.6758], ["Mg", 0.8045, 0.1398, 0.9166], ["O", 0.1561, 0.2806, 0.9617], ["O", 0.288, 0.2154, 0.8436], ["O", 0.262, 0.7939, 0.6771], ["O", 0.6608, 0.2478, 0.7008], ["O", 0.7663, 0.7361, 0.8945], ["O", 0.2772, 0.4304, 0.7925], ["O", 0.0558, 0.8386, 0.9168], ["Mg", 0.0785, 0.4402, 0.8899], ["O", 0.25, 0.3865, 0.7382], ["O", 0.6718, 0.0851, 0.8835], ["Si", 0.1248, 0.7732, 0.6933], ["Mg", 0.2556, 0.0005, 0.932], ["Si", 0.1162, 0.1657, 0.8951], ["Mg", 0.539, 0.331, 0.6979], ["Mg", 0.1714, 0.6797, 0.6434], ["O", 0.7641, 0.1445, 0.7366], ["O", 0.4982, 0.9837, 0.6253], ["O", 0.8248, 0.9707, 0.7903], ["O", 0.6664, 0.3358, 0.622], ["O", 0.7608, 0.3544, 0.9615], ["O", 0.9667, 0.7661, 0.7908], ["O", 0.2307, 0.5892, 0.7096], ["Si", 0.3388, 0.5716, 0.9473], ["Mg", 0.9418, 0.7775, 0.6451], ["O", 0.1777, 0.6493, 0.8795], ["O", 0.1273, 0.7327, 0.7268], ["O", 0.9899, 0.0027, 0.9631], ["O", 0.142, 0.1353, 0.6672], ["O", 0.7356, 0.7528, 0.6662], ["Si", 0.8815, 0.1133, 0.8061], ["Mg", 0.4954, 0.5463, 0.7925], ["O", 0.0726, 0.457, 0.8443], ["O", 0.7374, 0.4631, 0.9137], ["O", 0.9819, 0.3499, 0.67], ["O", 0.4288, 0.5023, 0.9612], ["Mg", 0.77, 0.798, 0.9318], ["Mg", 0.5841, 0.6554, 0.7316], ["Si", 0.2478, 0.265, 0.6468], ["O", 0.5451, 0.5055, 0.6242], ["O", 0.0654, 0.0972, 0.7217], ["Mg", 0.8427, 0.0092, 0.6394], ["O", 0.5675, 0.8769, 0.8448], ["O", 0.5153, 0.1845, 0.8056], ["O", 0.1181, 0.9549, 0.8278], ["Mg", 0.3446, 0.3036, 0.9412], ["O", 0.8126, 0.6127, 0.6234], ["O", 0.5552, 0.8562, 0.6692], ["Mg", 0.9559, 0.8288, 0.8819], ["Si", 0.6611, 0.4813, 0.7577], ["Si", 0.5151, 0.0757, 0.8887], ["O", 0.3221, 0.6692, 0.8315], ["Si", 0.4676, 0.2058, 0.7762], ["Mg", 0.2988, 0.4671, 0.7003], ["O", 0.6522, 0.8014, 0.9661], ["Mg", 0.8612, 0.3294, 0.7592], ["Si", 0.8408, 0.4308, 0.9325], ["O", 0.6967, 0.9406, 0.9237], ["O", 0.9585, 0.9448, 0.6239], ["Mg", 0.473, 0.2395, 0.8395], ["O", 0.0335, 0.1534, 0.8236], ["O", 0.7736, 0.1182, 0.8304], ["O", 0.9826, 0.5805, 0.9401], ["O", 0.5441, 0.9804, 0.9635]]}, "structure_after_r2scan": {"lattice_angstrom": [[9.567, 5.524, 0.0], [-9.567, 5.524, 0.0], [0.0, 0.0, 47.868]], "sites_fractional": [["Ga", 0.004, 0.503, 0.585], ["Ga", 0.1596, 0.8333, 0.5883], ["Ga", 0.9941, 0.9924, 0.5869], ["Ga", 0.1655, 0.3311, 0.5855], ["Ga", 0.336, 0.6726, 0.587], ["Ga", 0.3305, 0.172, 0.5882], ["Ga", 0.5037, 0.502, 0.5864], ["Ga", 0.666, 0.8379, 0.5842], ["Ga", 0.4967, 0.0023, 0.5865], ["Ga", 0.6665, 0.3326, 0.5848], ["Ga", 0.8342, 0.6656, 0.5857], ["Ga", 0.8359, 0.1709, 0.5848], ["N", 0.1703, 0.6705, 0.5731], ["N", 0.3291, 0.0037, 0.5747], ["N", 0.1614, 0.1639, 0.5733], ["N", 0.3338, 0.5016, 0.5749], ["N", 0.4973, 0.8354, 0.5716], ["N", 0.4978, 0.3333, 0.5725], ["N", 0.6677, 0.6703, 0.5726], ["N", 0.8334, 0.0039, 0.5721], ["N", 0.6665, 0.166, 0.5729], ["N", 0.8364, 0.4996, 0.5721], ["N", 0.9966, 0.8309, 0.5717], ["N", 0.0034, 0.3358, 0.5718], ["Ga", 0.1677, 0.6681, 0.5324], ["Ga", 0.332, 0.0005, 0.5332], ["Ga", 0.1658, 0.1655, 0.5324], ["Ga", 0.3337, 0.5008, 0.5327], ["Ga", 0.4993, 0.8336, 0.5316], ["Ga", 0.499, 0.3328, 0.5321], ["Ga", 0.6673, 0.6673, 0.532], ["Ga", 0.8341, 0.0006, 0.5318], ["Ga", 0.6663, 0.1661, 0.532], ["Ga", 0.8341, 0.5004, 0.5317], ["Ga", 0.9998, 0.833, 0.5319], ["Ga", 0.0006, 0.3338, 0.5314], ["N", 0.0, 0.5, 0.5185], ["N", 0.1667, 0.8333, 0.5185], ["N", 0.0, 0.0, 0.5185], ["N", 0.1667, 0.3333, 0.5185], ["N", 0.3333, 0.6667, 0.5185], ["N", 0.3333, 0.1667, 0.5185], ["N", 0.5, 0.5, 0.5185], ["N", 0.6667, 0.8333, 0.5185], ["N", 0.5, 0.0, 0.5185], ["N", 0.6667, 0.3333, 0.5185], ["N", 0.8333, 0.6667, 0.5185], ["N", 0.8333, 0.1667, 0.5185], ["Ga", 0.0, 0.5, 0.4776], ["Ga", 0.1667, 0.8333, 0.4776], ["Ga", 0.0, 0.0, 0.4776], ["Ga", 0.1667, 0.3333, 0.4776], ["Ga", 0.3333, 0.6667, 0.4776], ["Ga", 0.3333, 0.1667, 0.4776], ["Ga", 0.5, 0.5, 0.4776], ["Ga", 0.6667, 0.8333, 0.4776], ["Ga", 0.5, 0.0, 0.4776], ["Ga", 0.6667, 0.3333, 0.4776], ["Ga", 0.8333, 0.6667, 0.4776], ["Ga", 0.8333, 0.1667, 0.4776], ["N", 0.1667, 0.6667, 0.4643], ["N", 0.3333, 1.0, 0.4643], ["N", 0.1667, 0.1667, 0.4643], ["N", 0.3333, 0.5, 0.4643], ["N", 0.5, 0.8333, 0.4643], ["N", 0.5, 0.3333, 0.4643], ["N", 0.6667, 0.6667, 0.4643], ["N", 0.8333, 1.0, 0.4643], ["N", 0.6667, 0.1667, 0.4643], ["N", 0.8333, 0.5, 0.4643], ["N", 0.0, 0.8333, 0.4643], ["N", 1.0, 0.3333, 0.4643], ["Ga", 0.1667, 0.6667, 0.4234], ["Ga", 0.3333, 1.0, 0.4234], ["Ga", 0.1667, 0.1667, 0.4234], ["Ga", 0.3333, 0.5, 0.4234], ["Ga", 0.5, 0.8333, 0.4234], ["Ga", 0.5, 0.3333, 0.4234], ["Ga", 0.6667, 0.6667, 0.4234], ["Ga", 0.8333, 1.0, 0.4234], ["Ga", 0.6667, 0.1667, 0.4234], ["Ga", 0.8333, 0.5, 0.4234], ["Ga", 0.0, 0.8333, 0.4234], ["Ga", 1.0, 0.3333, 0.4234], ["N", 0.0, 0.5, 0.41], ["N", 0.1667, 0.8333, 0.41], ["N", 0.0, 0.0, 0.41], ["N", 0.1667, 0.3333, 0.41], ["N", 0.3333, 0.6667, 0.41], ["N", 0.3333, 0.1667, 0.41], ["N", 0.5, 0.5, 0.41], ["N", 0.6667, 0.8333, 0.41], ["N", 0.5, 0.0, 0.41], ["N", 0.6667, 0.3333, 0.41], ["N", 0.8333, 0.6667, 0.41], ["N", 0.8333, 0.1667, 0.41], ["Ga", 0.0, 0.5, 0.3691], ["Ga", 0.1667, 0.8333, 0.3691], ["Ga", 0.0, 0.0, 0.3691], ["Ga", 0.1667, 0.3333, 0.3691], ["Ga", 0.3333, 0.6667, 0.3691], ["Ga", 0.3333, 0.1667, 0.3691], ["Ga", 0.5, 0.5, 0.3691], ["Ga", 0.6667, 0.8333, 0.3691], ["Ga", 0.5, 0.0, 0.3691], ["Ga", 0.6667, 0.3333, 0.3691], ["Ga", 0.8333, 0.6667, 0.3691], ["Ga", 0.8333, 0.1667, 0.3691], ["N", 0.1667, 0.6667, 0.3557], ["N", 0.3333, 1.0, 0.3557], ["N", 0.1667, 0.1667, 0.3557], ["N", 0.3333, 0.5, 0.3557], ["N", 0.5, 0.8333, 0.3557], ["N", 0.5, 0.3333, 0.3557], ["N", 0.6667, 0.6667, 0.3557], ["N", 0.8333, 1.0, 0.3557], ["N", 0.6667, 0.1667, 0.3557], ["N", 0.8333, 0.5, 0.3557], ["N", 0.0, 0.8333, 0.3557], ["N", 1.0, 0.3333, 0.3557], ["H", 0.3333, 1.0, 0.3344], ["H", 0.1667, 0.1667, 0.3344], ["H", 0.3333, 0.5, 0.3344], ["H", 0.5, 0.8333, 0.3344], ["H", 0.6667, 0.6667, 0.3344], ["H", 0.6667, 0.1667, 0.3344], ["H", 0.8333, 0.5, 0.3344], ["H", 0.0, 0.8333, 0.3344], ["H", 1.0, 0.3333, 0.3344], ["Ga", 0.0054, 0.5028, 0.0036], ["Ga", 0.1662, 0.8354, 0.0006], ["Ga", 0.0005, 0.9991, 0.0013], ["Ga", 0.1688, 0.3312, 0.9998], ["Ga", 0.3235, 0.6589, 0.0041], ["Ga", 0.3363, 0.1625, 0.9978], ["Ga", 0.4923, 0.5015, 0.9985], ["Ga", 0.6657, 0.8292, 0.0033], ["Ga", 0.5025, 0.9964, 0.9997], ["Ga", 0.6757, 0.3359, 0.9961], ["Ga", 0.8351, 0.6726, 0.9985], ["Ga", 0.8319, 0.1646, 0.999], ["N", 0.163, 0.6708, 0.0156], ["N", 0.3368, 0.9977, 0.0129], ["N", 0.1705, 0.1653, 0.0137], ["N", 0.3302, 0.4938, 0.0155], ["N", 0.4951, 0.8266, 0.0144], ["N", 0.5063, 0.3372, 0.01], ["N", 0.6651, 0.6597, 0.0131], ["N", 0.832, 0.9998, 0.0142], ["N", 0.6683, 0.1682, 0.0122], ["N", 0.8373, 0.505, 0.0119], ["N", 0.9993, 0.8338, 0.014], ["N", 0.0008, 0.3331, 0.0126], ["Ga", 0.1662, 0.668, 0.0557], ["Ga", 0.334, 0.0002, 0.0538], ["Ga", 0.168, 0.1665, 0.054], ["Ga", 0.3332, 0.4982, 0.0552], ["Ga", 0.4994, 0.8333, 0.0549], ["Ga", 0.5011, 0.334, 0.0524], ["Ga", 0.6662, 0.6644, 0.0541], ["Ga", 0.8338, 0.0007, 0.0546], ["Ga", 0.6671, 0.1674, 0.0534], ["Ga", 0.8326, 0.5007, 0.0537], ["Ga", 0.9997, 0.8333, 0.0544], ["Ga", 0.0004, 0.3324, 0.0543], ["N", 0.0, 0.5, 0.0676], ["N", 0.1667, 0.8333, 0.0676], ["N", 0.0, 0.0, 0.0676], ["N", 0.1667, 0.3333, 0.0676], ["N", 0.3333, 0.6667, 0.0676], ["N", 0.3333, 0.1667, 0.0676], ["N", 0.5, 0.5, 0.0676], ["N", 0.6667, 0.8333, 0.0676], ["N", 0.5, 0.0, 0.0676], ["N", 0.6667, 0.3333, 0.0676], ["N", 0.8333, 0.6667, 0.0676], ["N", 0.8333, 0.1667, 0.0676], ["Ga", 0.0, 0.5, 0.1085], ["Ga", 0.1667, 0.8333, 0.1085], ["Ga", 0.0, 0.0, 0.1085], ["Ga", 0.1667, 0.3333, 0.1085], ["Ga", 0.3333, 0.6667, 0.1085], ["Ga", 0.3333, 0.1667, 0.1085], ["Ga", 0.5, 0.5, 0.1085], ["Ga", 0.6667, 0.8333, 0.1085], ["Ga", 0.5, 0.0, 0.1085], ["Ga", 0.6667, 0.3333, 0.1085], ["Ga", 0.8333, 0.6667, 0.1085], ["Ga", 0.8333, 0.1667, 0.1085], ["N", 0.1667, 0.6667, 0.1219], ["N", 0.3333, 1.0, 0.1219], ["N", 0.1667, 0.1667, 0.1219], ["N", 0.3333, 0.5, 0.1219], ["N", 0.5, 0.8333, 0.1219], ["N", 0.5, 0.3333, 0.1219], ["N", 0.6667, 0.6667, 0.1219], ["N", 0.8333, 1.0, 0.1219], ["N", 0.6667, 0.1667, 0.1219], ["N", 0.8333, 0.5, 0.1219], ["N", 0.0, 0.8333, 0.1219], ["N", 1.0, 0.3333, 0.1219], ["Ga", 0.1667, 0.6667, 0.1628], ["Ga", 0.3333, 1.0, 0.1628], ["Ga", 0.1667, 0.1667, 0.1628], ["Ga", 0.3333, 0.5, 0.1628], ["Ga", 0.5, 0.8333, 0.1628], ["Ga", 0.5, 0.3333, 0.1628], ["Ga", 0.6667, 0.6667, 0.1628], ["Ga", 0.8333, 1.0, 0.1628], ["Ga", 0.6667, 0.1667, 0.1628], ["Ga", 0.8333, 0.5, 0.1628], ["Ga", 0.0, 0.8333, 0.1628], ["Ga", 1.0, 0.3333, 0.1628], ["N", 0.0, 0.5, 0.1761], ["N", 0.1667, 0.8333, 0.1761], ["N", 0.0, 0.0, 0.1761], ["N", 0.1667, 0.3333, 0.1761], ["N", 0.3333, 0.6667, 0.1761], ["N", 0.3333, 0.1667, 0.1761], ["N", 0.5, 0.5, 0.1761], ["N", 0.6667, 0.8333, 0.1761], ["N", 0.5, 0.0, 0.1761], ["N", 0.6667, 0.3333, 0.1761], ["N", 0.8333, 0.6667, 0.1761], ["N", 0.8333, 0.1667, 0.1761], ["Ga", 0.0, 0.5, 0.217], ["Ga", 0.1667, 0.8333, 0.217], ["Ga", 0.0, 0.0, 0.217], ["Ga", 0.1667, 0.3333, 0.217], ["Ga", 0.3333, 0.6667, 0.217], ["Ga", 0.3333, 0.1667, 0.217], ["Ga", 0.5, 0.5, 0.217], ["Ga", 0.6667, 0.8333, 0.217], ["Ga", 0.5, 0.0, 0.217], ["Ga", 0.6667, 0.3333, 0.217], ["Ga", 0.8333, 0.6667, 0.217], ["Ga", 0.8333, 0.1667, 0.217], ["N", 0.1667, 0.6667, 0.2304], ["N", 0.3333, 1.0, 0.2304], ["N", 0.1667, 0.1667, 0.2304], ["N", 0.3333, 0.5, 0.2304], ["N", 0.5, 0.8333, 0.2304], ["N", 0.5, 0.3333, 0.2304], ["N", 0.6667, 0.6667, 0.2304], ["N", 0.8333, 1.0, 0.2304], ["N", 0.6667, 0.1667, 0.2304], ["N", 0.8333, 0.5, 0.2304], ["N", 0.0, 0.8333, 0.2304], ["N", 1.0, 0.3333, 0.2304], ["H", 0.3333, 1.0, 0.2517], ["H", 0.1667, 0.1667, 0.2517], ["H", 0.3333, 0.5, 0.2517], ["H", 0.5, 0.8333, 0.2517], ["H", 0.6667, 0.6667, 0.2517], ["H", 0.6667, 0.1667, 0.2517], ["H", 0.8333, 0.5, 0.2517], ["H", 0.0, 0.8333, 0.2517], ["H", 1.0, 0.3333, 0.2517], ["O", 0.8044, 0.0188, 0.6793], ["Si", 0.002, 0.7371, 0.9436], ["O", 0.4756, 0.9749, 0.7189], ["O", 0.149, 0.3123, 0.881], ["O", 0.5903, 0.4168, 0.8628], ["Si", 0.0034, 0.1471, 0.9514], ["Si", 0.1038, 0.5879, 0.7313], ["O", 0.878, 0.1975, 0.6236], ["Si", 0.6843, 0.8552, 0.6843], ["O", 0.4626, 0.6317, 0.6963], ["O", 0.9782, 0.1334, 0.9173], ["Si", 0.4617, 0.7071, 0.8451], ["Si", 0.2635, 0.4984, 0.7616], ["Mg", 0.8713, 0.4135, 0.6891], ["O", 0.3373, 0.3831, 0.6689], ["O", 0.0398, 0.0402, 0.8709], ["O", 0.1023, 0.7155, 0.829], ["Mg", 0.2027, 0.1947, 0.743], ["Mg", 0.0962, 0.3648, 0.8141], ["Mg", 0.3249, 0.0074, 0.7343], ["O", 0.2505, 0.4993, 0.919], ["Si", 0.6686, 0.482, 0.6348], ["Si", 0.007, 0.3384, 0.6381], ["O", 0.6903, 0.8488, 0.7185], ["O", 0.5404, 0.6348, 0.8298], ["O", 0.1539, 0.5602, 0.7619], ["O", 0.8703, 0.1629, 0.9612], ["O", 0.3846, 0.9438, 0.9046], ["O", 0.0419, 0.4859, 0.6228], ["O", 0.7543, 0.4361, 0.7667], ["O", 0.6662, 0.6337, 0.7697], ["Si", 0.1194, 0.0532, 0.695], ["O", 0.6499, 0.8742, 0.6215], ["O", 0.4934, 0.3773, 0.7756], ["Si", 0.1581, 0.628, 0.8459], ["O", 0.5231, 0.1806, 0.7474], ["O", 0.5222, 0.2164, 0.9009], ["Si", 0.5813, 0.3854, 0.896], ["O", 0.1464, 0.827, 0.9622], ["Si", 0.6086, 0.1321, 0.7246], ["Mg", 0.3469, 0.4594, 0.8875], ["Si", 0.5071, 0.8592, 0.6358], ["Si", 0.0081, 0.7862, 0.8209], ["O", 0.645, 0.4699, 0.6679], ["O", 0.8584, 0.7138, 0.9597], ["O", 0.1475, 0.3196, 0.6278], ["O", 0.275, 0.1188, 0.7089], ["Mg", 0.8411, 0.0525, 0.7199], ["O", 0.2881, 0.1129, 0.7661], ["O", 0.432, 0.655, 0.8771], ["Mg", 0.821, 0.8098, 0.78], ["Si", 0.629, 0.0397, 0.8497], ["O", 0.4232, 0.6214, 0.7589], ["O", 0.3452, 0.1518, 0.9605], ["Si", 0.5758, 0.8738, 0.9473], ["O", 0.106, 0.7914, 0.624], ["O", 0.5954, 0.4806, 0.7265], ["O", 0.2187, 0.1503, 0.9132], ["O", 0.8882, 0.3433, 0.9137], ["Si", 0.1205, 0.0958, 0.839], ["O", 0.0572, 0.887, 0.6863], ["O", 0.3622, 0.7103, 0.6267], ["O", 0.3124, 0.2098, 0.6251], ["Mg", 0.3928, 0.7814, 0.699], ["O", 0.8846, 0.7345, 0.8444], ["O", 0.9277, 0.2601, 0.7895], ["Mg", 0.3402, 0.7404, 0.8999], ["Mg", 0.5329, 0.573, 0.6649], ["O", 0.4969, 0.0761, 0.8534], ["O", 0.9498, 0.4582, 0.7267], ["O", 0.2343, 0.579, 0.9709], ["O", 0.4661, 0.4147, 0.9098], ["Mg", 0.6884, 0.6318, 0.8573], ["O", 0.4305, 0.7351, 0.9364], ["O", 0.986, 0.6279, 0.6755], ["Mg", 0.7951, 0.137, 0.9172], ["O", 0.151, 0.2813, 0.9614], ["O", 0.278, 0.2154, 0.8434], ["O", 0.2515, 0.8097, 0.677], ["O", 0.66, 0.2506, 0.7001], ["O", 0.7541, 0.7298, 0.8935], ["O", 0.2611, 0.4321, 0.7922], ["O", 0.0436, 0.8344, 0.9163], ["Mg", 0.068, 0.4392, 0.8894], ["O", 0.2256, 0.3785, 0.7374], ["O", 0.6617, 0.0848, 0.884], ["Si", 0.1037, 0.7655, 0.6915], ["Mg", 0.2443, 0.9982, 0.9314], ["Si", 0.1066, 0.1644, 0.8946], ["Mg", 0.5492, 0.3418, 0.6976], ["Mg", 0.159, 0.6761, 0.6443], ["O", 0.75, 0.1477, 0.7383], ["O", 0.4904, 0.9869, 0.6247], ["O", 0.8147, 0.9723, 0.79], ["O", 0.6672, 0.3464, 0.6224], ["O", 0.746, 0.3489, 0.9603], ["O", 0.9595, 0.7687, 0.7897], ["O", 0.2164, 0.5979, 0.709], ["Si", 0.3323, 0.5687, 0.9471], ["Mg", 0.9432, 0.7926, 0.6453], ["O", 0.1661, 0.6501, 0.8799], ["O", 0.1163, 0.747, 0.726], ["O", 0.9905, 0.0043, 0.9629], ["O", 0.121, 0.1341, 0.6666], ["O", 0.7208, 0.7566, 0.6659], ["Si", 0.8715, 0.1143, 0.8062], ["Mg", 0.4782, 0.5468, 0.7921], ["O", 0.0646, 0.4593, 0.8445], ["O", 0.73, 0.4621, 0.9125], ["O", 0.9956, 0.353, 0.6705], ["O", 0.4242, 0.5007, 0.961], ["Mg", 0.7557, 0.7882, 0.9307], ["Mg", 0.5661, 0.653, 0.7309], ["Si", 0.2397, 0.2605, 0.6474], ["O", 0.5397, 0.5087, 0.6242], ["O", 0.031, 0.0728, 0.7203], ["Mg", 0.8372, 0.0118, 0.6403], ["O", 0.5626, 0.8765, 0.8455], ["O", 0.4994, 0.1793, 0.8042], ["O", 0.1087, 0.9558, 0.827], ["Mg", 0.3382, 0.3019, 0.9404], ["O", 0.8099, 0.6236, 0.6238], ["O", 0.5414, 0.8589, 0.6691], ["Mg", 0.9439, 0.8264, 0.8812], ["Si", 0.6474, 0.4835, 0.7585], ["Si", 0.5046, 0.0751, 0.8884], ["O", 0.3132, 0.6759, 0.832], ["Si", 0.451, 0.209, 0.7756], ["Mg", 0.2762, 0.4663, 0.6993], ["O", 0.646, 0.7994, 0.9658], ["Mg", 0.8506, 0.3349, 0.7596], ["Si", 0.8299, 0.4277, 0.9319], ["O", 0.6877, 0.9358, 0.9229], ["O", 0.9509, 0.9487, 0.6232], ["Mg", 0.463, 0.239, 0.8384], ["O", 0.0231, 0.153, 0.8235], ["O", 0.765, 0.1186, 0.8309], ["O", 0.9714, 0.5767, 0.9403], ["O", 0.5395, 0.9799, 0.963]]}, "definitions": "The barrier for holes is the channel's valence edge less the insulator's, and that for electrons is the insulator's conduction edge less the channel's. By our own rule, the glass's valence edge passes over one filled level for every 20 anions, which in oxides usually puts it 0.2 to 0.7 eV under the highest, and with nitrogen can put it further. Its conduction edge passes over up to as many empty levels that are spread over fewer than ten atoms.", "run_times": ["r²SCAN and HSE06 on the channel's crystal (4 atoms): 11 s on 16 vCPUs (Intel Xeon).", "melt, quench and vibrations of the glass with PET-MAD, 6 runs (120 atoms): 3,242 to 4,259 s each on 4 vCPUs (AMD EPYC).", "r²SCAN relaxation of the glass in the DFT code, 6 runs (120 atoms): 161 to 710 s each on 16 vCPUs (Intel Xeon).", "levels of the glass in the DFT code, once with HSE06 and twice with dielectric-dependent PBE0, 6 runs (120 atoms): 285 to 844 s each on 16 vCPUs (AMD EPYC, Intel Xeon).", "melt and quench of the insulator on the channel with PET-MAD, 10 runs (307 atoms): 911 to 2,134 s each on 16 vCPUs (AMD EPYC, Intel Xeon).", "r²SCAN relaxation of the stack in the DFT code, 10 runs (397 atoms): 292 to 1,177 s each on 16 vCPUs (AMD EPYC, Intel Xeon)."]}